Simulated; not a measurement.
{"formula": "Fe6Zn2Al", "space_group": "C2/m", "property": "magnetic ground state among collinear orders", "method": {"name": "r²SCAN", "program": "dft", "known_error": "On metals of V to Ni other than oxides and halides in our tests, it told rightly whether a magnet has a net moment or is an antiferromagnet in 82 of 96, made strong magnets' net moments 14% too large on average, and gave moments to 13 of 22 that have no magnetic order. Its competing phases and elements may have used any of our builds. Put on one zero, their energies agreed within 0.13 meV per atom in nine of ten, but about one magnetic run in fifty ended in another state."}, "notes": ["The moments are spins alone, and a site's is that within a sphere whose radius is about 0.4 of its atom's shortest bond.", "A label such as Fe1 counts that element's sites, in the structure's order.", "Moments that are too large can reverse the polarisation's sign, as they do in iron.", "r²SCAN puts the magnetic metals Cr, Fe and Co too low in energy beside many of their compounds, so one that has been made can seem unstable, most of all where that element is among its competing phases.", "In our tests r²SCAN made most magnetic metals' net moments too large, a few by over half. A weak moment can be several times too large, and even a large one may not be real."], "caution": "Some of these results are doubtful; see the notes after them.", "values": {"magnetic_order": "ferromagnetic", "kind_of_order_is_decided_in_this_method": true, "net_moment_μB_per_formula_unit": 14.97, "magnetisation_T": 1.57, "site_moments_μB": {"Fe1": 2.62, "Fe2": 2.69, "Zn": -0.08, "Al": -0.13}, "spin_polarisation_at_fermi_level_percent": -38, "list_of_orders": [{"order": "parallel spins", "energy_meV_per_magnetic_atom": 0}, {"order": "spins opposed in none of the Fe1–Fe1 pairs at 2.41 Å, none of the Fe1–Fe2 pairs at 2.50 Å and all of the Fe2–Fe2 pairs at 2.50 Å", "energy_meV_per_magnetic_atom": 92}, {"order": "spins opposed in none of the Fe1–Fe1 pairs at 2.41 Å, none of the Fe1–Fe2 pairs at 2.50 Å and half of the Fe2–Fe2 pairs at 2.50 Å", "energy_meV_per_magnetic_atom": 102}, {"order": "spins opposed in all of the Fe1–Fe1 pairs at 2.41 Å, none of the Fe1–Fe2 pairs at 2.50 Å and none of the Fe2–Fe2 pairs at 2.50 Å", "energy_meV_per_magnetic_atom": 124}]}, "structure": {"cell": {"a": 4.473, "b": 13.023, "c": 4.306, "beta": 117.37}, "sites": [["Fe", "4i", 0.3525, 0, 0.1752], ["Fe", "8j", 0.1586, 0.3325, 0.3336], ["Zn", "4g", 0, 0.1627, 0], ["Al", "2c", 0, 0, 0.5]], "relaxed_in": "r²SCAN", "starting_structure": "a calculated one from the Alexandria database"}, "ground_state": {"method": "r²SCAN", "program": "dft", "energy_above_hull_meV_per_atom": 99}, "notes_on_the_results": {"notes": ["By their coarse meshes of k-points, the list's energies can be several meV off.", "The polarisation is averaged over about 0.1 eV, and is negative since it favours the minority spin.", "This is the lowest state found from 19 collinear starts. The list's distances and energies, per Fe, are from rougher runs with fewer k-points, on the structure relaxed from parallel spins. With the two compared states relaxed and with the full k-points, the best other state lies 87 meV per Fe higher. The list leaves out further states, from +128 up."]}}